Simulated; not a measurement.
{"formula": "Sr3GeO5", "space_group": "P4/ncc", "property": "point defect", "of": {"defect": "Sb on Ge's site"}, "method": {"name": "r²SCAN supercell at one k-point, searched from several starting structures in PBEsol, relaxed in VASP, given its energies by single points in our DFT code, corrected for its size, and set against HSE06's band edges", "program": "VASP 6.6.1 for the supercells' structures, with our DFT code for their energies, our DFT code for the band edges and the permittivity, and pydefect 0.10.1 for the correction", "known_error": "Twenty donors' levels were 0.15 eV from measured ones on average, but the seven deeper than 0.1 eV were 0.4 off and the worst 1.4; formation energies were 0.5 eV off for Schottky and Frenkel pairs, nearly all in halides, and a like calculation of neutral oxygen vacancies was 0.8 eV off. All those tests but the oxygen vacancies' had VASP's energies for the supercells, and not our DFT code's. The cells weren't relaxed again in our DFT code, which would usually change the energies only slightly. A capture's relaxation and emission peak are more sensitive to that."}, "notes": ["Charges from +1 to −1 were calculated, in a supercell of 72 atoms whose images lie 10.0 Å apart. There, at one mean-value k-point, away from Γ, VASP relaxed eleven defect structures with PBEsol, and then, with r²SCAN, the best at each charge that the defect held. A relaxation stops, often at its first step in the second functional, once it is predicted to gain under 4 meV more in the first or 8 meV in the second, and that gain is counted. One that runs out of steps may have up to 50 meV left. The size correction (after Kumagai and Oba) uses a static permittivity of 11.0 to 14.0 by axis.", "The remaining notes are on the crystal's structure and ground state.", "The gap in r²SCAN is typically 20 to 30% too narrow, by our tests."], "caution": "Some of these results are doubtful; see the notes after them.", "values": {"host_band_gap_eV": 4.62, "stable_charges": [1, -1], "transition_levels": [{"charges": "+1/-1", "above_valence_band_eV": 2.53, "below_conduction_band_eV": 2.09}], "formation_energy_with_fermi_level_at_valence_band_top_eV": {"+1": -0.66, "0": 2.0, "-1": 4.41}, "formation_energy_with_fermi_level_in_mid_gap_eV": 1.66, "growth_for_these_energies": {"favours_the_defect": "most", "chemical_potentials_from_elements_at_0_K_eV": {"Sb": -0.08, "Ge": -1.49}, "in_equilibrium_with": ["the phases into which the crystal would decompose, in its place", "solid Sr₂GeO₄ from the Materials Project", "solid Sr₂Sb₂O₅ (structure by analogy)", "solid Sr₆Sb₂O₁₁ (structure by analogy)"]}, "capture_of_a_carrier": {"charge_before": -1, "captures": "hole", "zero_phonon_line_eV": 2.41, "relaxation_energy_eV": 0.98, "mean_phonon_energy_meV": 45, "huang_rhys_factor": 21.9, "classical_barrier_to_nonradiative_capture_eV": 0.53, "emission_peak_if_radiative_eV": 1.44, "emission_width_at_300_K_eV": 0.59}}, "structure": {"origin_choice": 2, "cell": {"a": 7.073, "c": 11.117}, "sites": [["Sr", "4c", 0.25, 0.25, -0.0114], ["Sr", "8f", 0.0559, 0.9441, 0.25], ["Ge", "4b", 0.75, 0.25, 0], ["O", "4c", 0.25, 0.25, 0.2079], ["O", "16g", 0.163, 0.5755, 0.4023]], "relaxed_in": "r²SCAN", "starting_structure": "a calculated one from the Materials Project"}, "ground_state": {"method": "r²SCAN", "program": "our DFT code", "energy_above_hull_meV_per_atom": 6, "magnetic_order": "none"}, "notes_on_the_results": {"notes": ["Aligned by the mean electrostatic potential, HSE06's valence-band top lies 0.75 eV below r²SCAN's, and its conduction-band bottom 0.21 eV above r²SCAN's, whose gap is 3.67 eV with the supercell's settings. Unless it is said below, a deep level stays put while those edges move, so its depth changes by that edge's shift.", "The formation energies and levels are from single points in our DFT code with r²SCAN, at the same k-point, on the structures that VASP relaxed: the perfect cell's and the defect's at charges of +1, 0 and −1. The elements' energies are our DFT code's too, as the chemical potentials are. The structures, the spins, the orbitals that decide which states count and the relaxation that follows a capture are VASP's. So are r²SCAN's own gap and band edges above, and the energy by which the perfect crystal traps a carrier, which therefore compares only roughly with the energies here.", "The level (+1/−1) takes more than one electron at once (negative U), and there the charge 0 lies 0.12 eV higher.", "At a charge of +1, it has 4 O at 1.87 Å, where Ge had 4 O at 1.76 Å. At a charge of −1, it has 4 O at 1.98 to 2.05 Å, where Ge had 4 O at 1.76 Å, and lies 0.5 Å off the site, and one O atom has moved 1.0 Å off its site.", "These energies put the crystal 6 meV per atom above its competing phases of other formulas, which is within the functional's error, so it is taken as level with them, which narrows the chemical potentials' range or fixes them.", "At a charge of −1 the defect can capture a hole from the valence-band top, which frees 2.41 eV. The atoms then move, by 3.7 amu^½ Å in mass-weighted distance, and give 0.98 eV to phonons, so the emission peaks at 1.44 eV. Of that relaxation, 0.38 eV is the correction for the cell's size, mostly for the ions' polarisation beyond it. The motion and its forces are only those within the cell. By the forces that set off that motion, the phonons' mean energy is 45 meV, and so the Huang–Rhys factor is 22. That makes the band 0.49 eV wide at half its height in the cold, and 0.59 eV at 300 K. The two states' parabolas cross 0.53 eV up, which is the classical barrier to capture without light. Any error in HSE06's gap passes into these energies. This capture is at the level (0/−1), 2.41 eV above the valence-band top and 2.21 eV below the conduction-band bottom. That isn't among the levels above, since the state at a charge of 0 misses being stable by 0.12 eV where it comes nearest. In that state, with one unpaired electron and 82% of the atoms' spin on two O and one Sb, it has 4 O at 1.92 to 1.98 Å, where Ge had 4 O at 1.76 Å, and lies 0.3 Å off the site, and one O atom has moved 0.8 Å off its site. Stiff modes rule the phonons' mean energy, so the Huang–Rhys factor is a lower bound. The hole is taken from its band's edge, though by this method it first traps itself in this crystal, by 0.84 eV, which would lower the zero-phonon line by as much. In our tests in GaN, this method's emission peaks were 0.15 to 0.9 eV too low.", "O₂ is taken as no richer than at 1000 K and 1 bar, and all else is at 0 K. With the Fermi level less than 0.66 eV above the valence-band top, or less than 0.22 eV below the conduction-band bottom, its energy is below zero, so it would form until it had pushed the Fermi level back.", "Only the nearest neighbours are listed, so longer bonds may be left out. HSE06 often makes so wide a gap too narrow, by a few tenths of an eV or, in the widest, by over 2 eV, so levels may lie further from one edge or both than is given, and one just inside the true gap may be missed. The edges' error also passes into the formation energies of charged states, and of those with a shallow or localised carrier.", "The remaining notes are on the crystal's structure and ground state.", "The crystal's relaxation moved far from the starting structure."]}, "run_times": {"this_property": ["Our DFT code, r²SCAN single point (36 atoms, 16 k-points): 11 s on 4 vCPUs (AMD EPYC).", "Our DFT code, HSE06 single point with band energies (36 atoms, 18 k-points, bands at 1 k-point): 2.1 min on 16 vCPUs (AMD EPYC).", "Our DFT code, r²SCAN single point with band energies (36 atoms, 32 k-points, bands at 4 k-points): 17 s on 4 vCPUs (AMD EPYC).", "Our DFT code, r²SCAN DFPT Γ-point phonons, permittivity and Born charges with their ground state (36 atoms, 16 k-points, further k-points of its own for the field's response): 82 s on 16 vCPUs (AMD EPYC).", "pydefect, finite-size charge corrections, 11 runs: 2 to 3 s each on 4 vCPUs, summing to 23 s.", "Our DFT code, r²SCAN single point, 4 runs (72 atoms, 1 k-point): from 25 s to 3.2 min (spin-polarised) on 4 vCPUs (Intel Xeon), summing to 5.1 min.", "Its runs, timed or not, include those on the perfect crystal, and any on an element, but not those behind its hull of competing phases."]}}